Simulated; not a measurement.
{"formula": "Na6TlSb4", "space_group": "C2/c", "property": "electric field gradients and quadrupole couplings", "method": {"name": "r²SCAN+rVV10", "program": "dft", "known_error": "In our tests on 74 crystals, 83 quadrupole couplings of various elements lay typically 10% from the measured ones, and within 25% four times in five, though small ones can be far off."}, "notes": ["The gradients are for atoms at rest. Vzz is the tensor's principal value of largest size. A coupling is the size of eQVzz/h, for the isotope's tabulated quadrupole moment Q (Stone, IAEA, INDC(NDS)-0833, 2021). A site's number counts its element's sites in the structure's order.", "Spin–orbit coupling is left out, which can move the gradients at and beside Tl and Sb. In our tests it moved some heavy elements' by next to nothing, and Bi's in Bi₂Se₃ by over half.", "We haven't compared a gradient at Tl with measurement, so the known error doesn't cover it."], "caution": "Some of these results are doubtful; see the notes after them.", "values": {"sites": {"Na1": {"Vzz_1e21_V_per_m2": 0.34, "asymmetry": 0.25, "isotope": "23Na", "quadrupole_coupling_size_MHz": 0.853, "highest_NQR_line_MHz": 0.431}, "Na2": {"Vzz_1e21_V_per_m2": 0.33, "asymmetry": 0.91, "isotope": "23Na", "quadrupole_coupling_size_MHz": 0.828, "highest_NQR_line_MHz": 0.468}, "Na3": {"Vzz_1e21_V_per_m2": -0.79, "asymmetry": 0.89, "isotope": "23Na", "quadrupole_coupling_size_MHz": 1.98, "highest_NQR_line_MHz": 1.11}, "Na4": {"Vzz_1e21_V_per_m2": 0.57, "asymmetry": 0.32, "isotope": "23Na", "quadrupole_coupling_size_MHz": 1.44, "highest_NQR_line_MHz": 0.733}, "Na5": {"Vzz_1e21_V_per_m2": -0.83, "asymmetry": 0.52, "isotope": "23Na", "quadrupole_coupling_size_MHz": 2.08, "highest_NQR_line_MHz": 1.08}, "Na6": {"Vzz_1e21_V_per_m2": -0.6, "asymmetry": 0.36, "isotope": "23Na", "quadrupole_coupling_size_MHz": 1.52, "highest_NQR_line_MHz": 0.776}, "Tl": {"Vzz_1e21_V_per_m2": -18.4, "asymmetry": 0.5}, "Sb1": {"Vzz_1e21_V_per_m2": 29.0, "asymmetry": 0.17, "Vzz_axis": "towards a neighbouring Tl", "isotope": "121Sb", "quadrupole_coupling_size_MHz": 380, "highest_NQR_line_MHz": 113}, "Sb2": {"Vzz_1e21_V_per_m2": 25.9, "asymmetry": 0.81, "Vzz_axis": "towards a neighbouring Sb", "isotope": "121Sb", "quadrupole_coupling_size_MHz": 341, "highest_NQR_line_MHz": 93.0}, "Sb3": {"Vzz_1e21_V_per_m2": -41.5, "asymmetry": 0.4, "Vzz_axis": "at 89° to its shortest bond (to Sb)", "isotope": "121Sb", "quadrupole_coupling_size_MHz": 545, "highest_NQR_line_MHz": 159}, "Sb4": {"Vzz_1e21_V_per_m2": 30.4, "asymmetry": 0.53, "Vzz_axis": "towards a neighbouring Sb", "isotope": "121Sb", "quadrupole_coupling_size_MHz": 400, "highest_NQR_line_MHz": 114}}}, "structure": {"cell": {"a": 14.646, "b": 10.596, "c": 17.663, "beta": 113.22}, "sites": [["Na", "8f", 0.0219, 0.1199, 0.0679], ["Na", "8f", 0.077, 0.3522, 0.5973], ["Na", "8f", 0.1101, 0.3648, 0.2308], ["Na", "8f", 0.1191, 0.1146, 0.7437], ["Na", "8f", 0.1905, 0.3344, 0.0491], ["Na", "8f", 0.1929, 0.1268, 0.4003], ["Tl", "8f", 0.0856, 0.3698, 0.8288], ["Sb", "8f", 0.0851, 0.1322, 0.915], ["Sb", "8f", 0.1031, 0.3929, 0.4296], ["Sb", "8f", 0.2078, 0.0929, 0.5965], ["Sb", "8f", 0.2385, 0.117, 0.2206]], "relaxed_in": "r²SCAN+rVV10", "starting_structure": "a measured one from the Crystallography Open Database"}, "ground_state": {"method": "r²SCAN+rVV10", "program": "dft", "energy_above_hull_meV_per_atom": 61, "magnetic_order": "none"}, "notes_on_the_results": {"notes": ["By Löwdin's projections, Sb1's p orbital along the axis of Vzz holds 1.13 electrons, and the two across it 1.57 each on average; Sb3's p orbital along the axis of Vzz holds 1.56 electrons, and the two across it 1.03 each on average; Sb4's p orbital along the axis of Vzz holds 1.08 electrons, and the two across it 1.48 each on average. These counts move charge from anions to cations, so they compare only between sites with like neighbours, and to about 0.03 electron. In our tests such counts followed large changes of a gradient, but not always those of about 10%.", "At Na1, Na2, Na3, Na4, Na5, Na6 and Tl, a coarser mesh of k-points may change the gradient by up to a quarter, or by 0.04 × 10²¹ V/m² where it is small.", "Where the asymmetry is near 1, Vzz's sign and axis say little.", "The remaining notes are on the crystal's structure and ground state.", "The crystal's relaxation moved far from the starting structure.", "The ground state's bands, in r²SCAN+rVV10, touch or overlap only slightly, and that functional can close a real gap."]}, "run_times": {"this_property": ["r²SCAN+rVV10 single point with electric field gradients, 2 runs (44 atoms): 43 s (48 k-points) and 79 s (96 k-points) on 16 vCPUs (AMD EPYC).", "r²SCAN+rVV10 single point (44 atoms, 80 k-points): 1.7 min on 16 vCPUs (AMD EPYC).", "Together these used 60 vCPU-minutes."]}}